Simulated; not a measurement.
{"material": "amorphous SiO₂/largely crystalline HfO₂ with an oxide layer of Eu, at 3.6×10¹⁴ cations/cm²", "family": "thinner and thicker dipole layers between amorphous silica and largely crystalline hafnia", "design": {"dopant": "Eu", "codopant": null, "share": 50, "cations": 4}, "added_cations_1e14_per_cm2": {"Eu": 3.63}, "method": "Learned potentials made this structure. NEP89 quenched the two films, and PET-MAD relaxed them, and then, with every mass set to 25 u, melted the middle of the stack at 5000 K, held it at 3200 K for 4.5 ps, cooled it to 1400 K in 9 ps and then to 100 K, and relaxed it. r²SCAN in VASP at 420 eV (PAW, Γ point, dipole correction) then relaxed it for up to 12 steps, towards 0.12 eV/Å. Atoms tagged 0 stayed where the potentials put them, and those tagged 2 moved as one body. A threshold shift is the vacuum step of a blank, which is the same stack with a layer of HfO₂, less this stack's. The learned potential is poor for open 4f shells, so it melted Y in place of Eu, and only the DFT relaxation tells the two apart. There Eu is trivalent, with its 4f electrons held in the core, so their levels are left out of the gap. Our DFT code has no PAW file of Eu, Gd or Yb with 4f in the core, so VASP calculated these cells. The undoped ones are our DFT code's. The blank's layer has as many cations as this one. What HSE06 adds to the blank is taken from a blank with eight. No cell was tested for whether bonds still join the silica to the hafnia.", "check_against_measurements": "At this dose the method failed its check. With La, Al and Y, mean shifts from the blank were 0.165 V off, where predicting no shift gives 0.166, though the three came out in the measured order. From the stack with no layer, which wasn't the check's zero, they were 0.05 V off. The measured values were interpolated or scaled from other doses, and the other elements and quantities are unchecked at this one. No measured shift was compared for Eu.", "limits": "There is no silicon channel, gate metal or fixed charge, and the layer was put at the interface by hand. The potentials have no explicit long-range electrostatics. PET-MAD's energies favour large dipoles more than r²SCAN's do, so it probably exaggerates differences between layers. The slab's free faces can set its gap. The melt's height is fixed by an assumed volume for each oxide, which the added thickness mostly repeats.", "note": "This is one small glass. Its step scatters from glass to glass by 0.6 to 1.2 V, depending on the layer, so only the mean of many is a prediction. A state's shares are of its weight inside VASP's PAW spheres, and another division would give other shares.", "zero_of_the_shifts": "The blank only adds HfO₂ to HfO₂, which should shift nothing, yet its vacuum step lies 0.21 ± 0.05 V from that of the stack with no layer, for an unknown cause. So the zero of these shifts is unsure by about that much, and those from the blank were mostly more negative than the measured ones.", "threshold_shift_of_all_cells_V": {"mean": -0.26, "standard_error": 0.078, "cells": 127, "mean_from_the_stack_with_no_layer": -0.049}, "r2SCAN": {"vacuum_step_hafnia_less_silica_eV": -1.831, "slab_gap_eV": 4.115, "highest_filled_state_shares": {"O": 0.94, "Si": 0.01, "Hf": 0.01, "Eu": 0.05}, "lowest_empty_state_shares": {"O": 0.14, "Si": 0.0, "Hf": 0.86, "Eu": 0.0}, "threshold_shift_V": 1.168, "largest_force_left_eV_per_angstrom": 0.29, "dopants": {"Eu": {"effective_coordination_number": 4.74, "oxygen_bond_angstrom": 2.248, "share_of_its_oxygens_on_Si": 0.47, "share_of_its_oxygens_on_Hf": 0.65}}, "Si_O_Si_bridges": 43, "oxygens_on_one_Si": 10, "O_O_bonds": 0}, "structure_from_the_learned_potentials": {"cell_angstrom": [10.5, 10.5, 28.0], "elements": "O Si Si O Si Si O O O O O O O O Si Si O Si O O Si O Si O O O O O O O O O Si Si Si Si O Si O O O O O O O O O Si Si Si O O Si O Si Si Si O O Si O Si O O O O O O O O Si O O O O Hf O Hf Hf O O Hf O O Hf O O O O O O O O O Hf O O O O Hf Hf O Hf Hf Hf O O Hf O Hf O O Hf Hf Hf O Hf O Hf Hf O Hf O O O O O O O O O O O O Hf O O Hf O O Hf Hf O O O O O O Eu Eu O O Eu Eu", "tags": "0011110101001001111010101000011110000011100111111000010001011110000010012121122121112112222211121212122112222122222112121111111221211112222112121111111111", "positions_angstrom": [[3.792, 8.636, 7.733], [7.759, 6.128, 6.0], [9.101, 1.189, 9.393], [6.465, 1.482, 16.046], [0.094, 8.778, 9.067], [2.236, 9.533, 11.232], [2.529, 9.743, 5.804], [4.181, 4.902, 9.907], [0.84, 8.974, 7.607], [9.698, 7.417, 9.038], [9.82, 1.981, 8.136], [0.315, 0.647, 6.116], [1.209, 8.636, 10.297], [5.934, 2.507, 5.71], [5.158, 8.145, 8.474], [5.357, 1.671, 14.838], [7.843, 1.357, 12.743], [3.144, 1.268, 9.132], [6.122, 9.071, 16.998], [5.305, 6.587, 8.092], [7.479, 2.888, 13.182], [7.894, 6.068, 7.611], [5.631, 7.041, 14.204], [7.062, 10.428, 5.664], [7.147, 3.255, 9.288], [6.581, 5.103, 5.552], [7.075, 1.338, 7.862], [5.059, 8.904, 5.427], [7.426, 7.683, 5.591], [5.187, 8.314, 10.062], [3.557, 8.825, 11.998], [4.613, 0.364, 14.322], [8.236, 3.644, 10.412], [0.003, 4.905, 6.139], [1.467, 10.311, 6.889], [2.9, 5.617, 5.933], [6.392, 8.9, 7.732], [5.436, 4.038, 6.017], [3.454, 3.726, 12.189], [5.717, 7.586, 12.648], [7.522, 0.75, 10.118], [0.161, 3.307, 5.986], [8.515, 2.015, 5.813], [7.599, 3.853, 11.88], [1.419, 9.816, 12.597], [9.334, 2.409, 10.483], [2.783, 2.697, 9.793], [7.518, 0.124, 11.729], [6.098, 1.941, 9.162], [7.073, 1.446, 6.243], [10.377, 5.223, 7.738], [4.625, 1.343, 8.441], [3.629, 8.592, 6.097], [8.877, 5.056, 9.938], [6.535, 8.962, 6.093], [9.963, 1.967, 6.516], [4.356, 5.309, 8.357], [8.427, 3.556, 14.325], [9.2, 5.596, 5.418], [3.935, 3.458, 10.696], [2.932, 0.152, 10.315], [5.171, 8.694, 11.633], [9.783, 10.195, 9.385], [1.372, 5.433, 5.465], [4.016, 4.548, 5.346], [2.956, 5.472, 7.559], [5.168, 4.098, 7.633], [2.117, 0.875, 7.962], [8.59, 9.489, 12.033], [3.246, 7.139, 5.525], [9.157, 5.873, 8.591], [5.984, 10.078, 11.815], [4.282, 7.479, 22.654], [0.59, 6.6, 18.604], [0.785, 10.293, 22.609], [6.094, 10.323, 18.549], [4.301, 9.111, 18.968], [0.784, 3.673, 21.119], [4.285, 8.925, 21.132], [7.834, 3.901, 18.976], [6.036, 5.088, 20.637], [2.424, 5.528, 18.525], [5.864, 6.521, 16.911], [7.78, 9.176, 19.069], [4.284, 3.672, 21.121], [2.271, 1.668, 17.589], [2.993, 9.528, 16.725], [6.036, 10.338, 20.647], [0.784, 5.039, 22.594], [7.782, 10.293, 22.608], [7.786, 5.04, 22.594], [2.534, 5.087, 20.638], [4.084, 2.602, 15.405], [0.904, 8.627, 15.045], [2.729, 10.465, 18.445], [7.782, 2.235, 22.65], [9.24, 9.057, 16.961], [7.782, 7.48, 22.653], [2.714, 4.268, 16.978], [6.033, 6.335, 22.224], [7.616, 7.669, 16.751], [4.282, 2.233, 22.652], [0.784, 8.927, 21.134], [9.705, 5.105, 14.777], [7.78, 2.647, 17.205], [2.535, 2.558, 20.837], [9.534, 7.812, 20.842], [7.784, 8.926, 21.133], [9.533, 10.339, 20.652], [5.996, 5.284, 18.519], [6.033, 7.812, 20.841], [2.533, 10.339, 20.65], [9.533, 6.334, 22.224], [9.532, 1.092, 22.233], [2.534, 6.335, 22.224], [0.805, 9.529, 18.625], [9.5, 5.32, 18.496], [0.784, 2.235, 22.649], [9.339, 10.412, 18.445], [6.033, 1.088, 22.231], [4.467, 7.944, 15.004], [0.614, 7.998, 16.904], [9.644, 6.579, 16.363], [2.44, 6.982, 16.979], [7.818, 6.449, 18.431], [0.942, 4.197, 14.894], [9.266, 4.106, 16.826], [9.533, 2.56, 20.838], [4.288, 10.291, 22.606], [5.987, 3.743, 17.207], [4.285, 5.039, 22.594], [4.234, 6.462, 18.749], [9.959, 6.419, 13.401], [9.656, 1.49, 17.224], [4.312, 7.846, 17.167], [9.535, 5.087, 20.637], [6.032, 2.56, 20.838], [7.783, 3.674, 21.12], [2.534, 7.813, 20.842], [4.546, 1.128, 18.478], [4.105, 2.813, 17.439], [2.534, 1.09, 22.232], [7.589, 1.176, 18.574], [0.784, 7.479, 22.653], [5.01, 5.57, 14.226], [5.242, 2.446, 10.552], [5.964, 2.719, 13.741], [4.24, 3.981, 19.07], [3.004, 9.478, 14.41], [0.766, 3.012, 16.851], [0.732, 4.014, 18.886], [7.155, 7.289, 14.828], [3.347, 4.308, 14.198], [10.134, 8.517, 13.178]]}, "structure_after_r2SCAN": {"cell_angstrom": [10.5, 10.5, 28.0], "elements": "O Si Si O Si Si O O O O O O O O Si Si O Si O O Si O Si O O O O O O O O O Si Si Si Si O Si O O O O O O O O O Si Si Si O O Si O Si Si Si O O Si O Si O O O O O O O O Si O O O O Hf O Hf Hf O O Hf O O Hf O O O O O O O O O Hf O O O O Hf Hf O Hf Hf Hf O O Hf O Hf O O Hf Hf Hf O Hf O Hf Hf O Hf O O O O O O O O O O O O Hf O O Hf O O Hf Hf O O O O O O Eu Eu O O Eu Eu", "tags": "0011110101001001111010101000011110000011100111111000010001011110000010012121122121112112222211121212122112222122222112121111111221211112222112121111111111", "positions_angstrom": [[3.792, 8.636, 7.733], [7.759, 6.128, 6.0], [8.741, 1.173, 9.119], [5.771, 1.562, 15.973], [-0.108, 8.847, 8.954], [2.034, 9.698, 11.142], [2.529, 9.743, 5.804], [4.164, 4.968, 9.917], [0.84, 8.974, 7.607], [9.636, 7.412, 9.027], [9.82, 1.981, 8.136], [0.315, 0.647, 6.116], [0.902, 8.846, 10.283], [5.934, 2.507, 5.71], [5.158, 8.145, 8.474], [4.861, 1.729, 14.579], [7.572, 1.319, 12.717], [3.121, 1.34, 9.098], [5.673, 9.203, 16.663], [5.305, 6.587, 8.092], [7.171, 2.846, 13.128], [7.894, 6.068, 7.611], [5.332, 7.029, 14.092], [7.062, 10.428, 5.664], [6.965, 3.29, 9.304], [6.581, 5.103, 5.552], [7.075, 1.338, 7.862], [5.059, 8.904, 5.427], [7.426, 7.683, 5.591], [5.122, 8.354, 10.038], [3.253, 8.771, 11.829], [4.221, 0.377, 14.087], [8.128, 3.613, 10.379], [0.003, 4.905, 6.139], [1.467, 10.311, 6.889], [2.9, 5.617, 5.933], [6.392, 8.9, 7.732], [5.436, 4.038, 6.017], [3.13, 3.815, 12.083], [5.439, 7.556, 12.538], [7.093, 0.775, 10.074], [0.161, 3.307, 5.986], [8.515, 2.015, 5.813], [7.57, 3.833, 11.891], [1.205, 10.065, 12.466], [9.04, 2.242, 10.371], [2.722, 2.809, 9.627], [7.16, 0.152, 11.661], [5.974, 1.938, 9.274], [7.073, 1.446, 6.243], [10.377, 5.223, 7.738], [4.625, 1.343, 8.441], [3.629, 8.592, 6.097], [8.856, 4.985, 9.899], [6.535, 8.962, 6.093], [9.963, 1.967, 6.516], [4.356, 5.309, 8.357], [7.929, 3.459, 14.448], [9.2, 5.596, 5.418], [3.784, 3.539, 10.661], [2.871, 0.265, 10.305], [4.899, 8.707, 11.584], [9.366, 10.137, 9.097], [1.372, 5.433, 5.465], [4.016, 4.548, 5.346], [2.956, 5.472, 7.559], [5.168, 4.098, 7.633], [2.117, 0.875, 7.962], [8.239, 9.502, 11.782], [3.246, 7.139, 5.525], [9.157, 5.873, 8.591], [5.64, 10.113, 11.85], [3.846, 7.596, 22.272], [0.235, 6.72, 18.296], [0.349, 10.41, 22.227], [5.655, 10.522, 18.142], [3.877, 9.235, 18.616], [0.348, 3.79, 20.737], [3.849, 9.042, 20.75], [7.389, 4.007, 18.618], [5.6, 5.205, 20.255], [2.03, 5.576, 18.152], [5.48, 6.687, 16.688], [7.329, 9.29, 18.656], [3.847, 3.789, 20.739], [1.893, 1.726, 17.214], [2.4, 9.498, 16.492], [5.6, 10.455, 20.265], [0.347, 5.155, 22.212], [7.346, 10.409, 22.226], [7.35, 5.156, 22.212], [2.098, 5.204, 20.256], [3.578, 2.67, 15.046], [0.474, 8.553, 14.707], [2.287, 10.576, 18.152], [7.345, 2.352, 22.268], [8.896, 9.172, 16.633], [7.345, 7.596, 22.27], [2.359, 4.321, 16.601], [5.597, 6.452, 21.842], [7.235, 7.852, 16.59], [3.846, 2.35, 22.27], [0.348, 9.043, 20.752], [9.15, 5.247, 14.588], [7.357, 2.806, 16.846], [2.098, 2.675, 20.454], [9.098, 7.929, 20.46], [7.348, 9.043, 20.751], [9.096, 10.455, 20.27], [5.586, 5.382, 18.187], [5.597, 7.928, 20.459], [2.097, 10.456, 20.267], [9.097, 6.45, 21.842], [9.096, 1.208, 21.851], [2.097, 6.451, 21.842], [0.362, 9.65, 18.362], [9.114, 5.482, 18.163], [0.348, 2.352, 22.266], [8.907, 10.532, 18.091], [5.597, 1.204, 21.849], [4.119, 7.95, 14.791], [0.267, 8.096, 16.612], [9.252, 6.667, 16.165], [2.054, 6.982, 16.605], [7.422, 6.559, 18.174], [0.396, 4.41, 14.616], [8.857, 4.236, 16.589], [9.097, 2.676, 20.456], [3.852, 10.408, 22.224], [5.577, 3.906, 16.833], [3.849, 5.155, 22.212], [3.793, 6.547, 18.448], [9.473, 6.42, 13.13], [9.19, 1.577, 16.838], [3.891, 7.922, 16.92], [9.098, 5.204, 20.254], [5.596, 2.676, 20.456], [7.346, 3.791, 20.737], [2.098, 7.93, 20.46], [4.068, 1.242, 18.247], [3.757, 2.86, 17.074], [2.098, 1.206, 21.85], [7.181, 1.306, 18.213], [0.348, 7.596, 22.271], [4.731, 5.556, 14.112], [5.06, 2.488, 10.609], [5.611, 2.688, 13.512], [3.816, 4.062, 18.692], [2.595, 9.502, 14.209], [0.347, 3.066, 16.462], [0.33, 4.126, 18.529], [6.858, 7.295, 14.691], [2.837, 4.549, 14.071], [9.882, 8.478, 12.703]]}, "run_times": ["melt and quench of 2 cells with the learned potential PET-MAD, 64 runs (154 atoms): 1,886 to 5,614 s each on 4 vCPUs (AMD EPYC, Intel Xeon).", "r²SCAN relaxation in VASP, 127 runs (154 atoms): 874 to 3,984 s each on 16 vCPUs (AMD EPYC, Intel Xeon).", "HSE06 single point in VASP, 4 runs (154 atoms): 1,485 to 1,872 s each on 16 vCPUs (AMD EPYC, Intel Xeon)."]}